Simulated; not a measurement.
{"formula": "Co2VGa", "space_group": "Fm-3m", "property": "relaxed structure and ground state", "method": {"name": "PBE", "program": "dft", "in_general": "The crystal is relaxed with density functional theory in a plane-wave PAW code, using PBE, a GGA functional, with spin. DFT starts from a learned potential's guess (PET-MAD or PET-OMat) where that lies near the starting structure, and from the starting structure too where the guess goes far. A few collinear magnetic orders are tried wherever a moment survives, and the relaxation keeps the starting symmetry unless such an order lowers it. All this is at 0 K, for perfectly ordered crystals, without zero-point energy, spin–orbit coupling, a Hubbard U or long-range dispersion forces."}, "values": {"volume_Å3_per_atom": 11.96, "density_g_per_cm3": 8.28, "formation_energy_eV_per_atom": -0.305, "band_gap_eV": 0.0, "magnetic_order": "ferromagnetic", "net_spin_moment_μB_per_formula_unit": 2.0, "largest_atomic_spin_moment_μB": 0.95}, "structure": {"cell": {"a": 5.762}, "sites": [["Co", "8c", 0.25, 0.25, 0.25], ["V", "4a", 0, 0, 0], ["Ga", "4b", 0.5, 0.5, 0.5]], "relaxed_in": "PBE", "starting_structure": "a measured one from the Crystallography Open Database", "before_relaxation": {"space_group": "Fm-3m", "cell": {"a": 5.782}, "sites": [["Co", "8c", 0.25, 0.25, 0.25], ["V", "4a", 0, 0, 0], ["Ga", "4b", 0.5, 0.5, 0.5]]}}, "measured": ["Measured at an unlisted temperature: a = 5.782 Å (Dopovidi Akademii Nauk Ukrains'koi RSR, page 1329, 1962; COD 1524871). The relaxed volume is 1.0% smaller."], "notes_on_the_results": {"notes": ["Relaxed Co₂VGa: space group Fm-3m, 4 atoms in the primitive cell, 11.96 Å³ per atom, 8.28 g/cm³", "Neighbours: Co has 4 V at 2.50 Å, 4 Ga at 2.50 Å and 6 Co at 2.88 Å. V has 8 Co at 2.50 Å and 6 Ga at 2.88 Å. Ga has 8 Co at 2.50 Å and 6 V at 2.88 Å.", "Formation energy: −0.305 eV per atom, from ferromagnetic hcp Co (space group P6_3/mmc), bcc V (space group Im-3m) and α-Ga (space group Cmce).", "Magnetism: ferromagnetic, with a net moment of 2.00 μB per formula unit (μ₀M = 0.487 T). The moments within atomic spheres, whose radii are about 0.4 of each atom's shortest bond and so grow with it, are Co 0.95, V 0.19 μB.", "This is the lowest state found from eight collinear starts. On the structure relaxed from parallel spins, rougher runs with fewer k-points give the states these energies in meV per Co, by the share of Co–Co pairs that are opposed: parallel, 0; 1/6 at 2.88 Å, +46; 2/3 at 2.88 Å, +76; half at 2.88 Å, +76. With each relaxed and with the full k-points, the best other state of short period lies 74 meV per Co higher. An order that turns over less often, as with two layers up and two down, or unevenly, as with one spin in four, lies closer to parallel spins, at +46 meV per Co in the rougher runs, but isn't counted as the best other state. The list leaves out further states, from +79 up.", "Band gap (PBE): none, so it is a metal. The density of states at the Fermi level, averaged over about 0.1 eV, is 0.41 per eV per atom. Its spin polarisation is 99%, in favour of the majority spin. It is on the verge of being a half-metal, and isn't counted as one: the minority spin has a gap of 0.20 eV, with the Fermi level within 0.05 eV of its upper edge."]}, "run_times": {"this_calculation": ["PBE single point, 10 runs: from 3 s (4 atoms, 6×6×6 k-mesh, spin-polarised) to 16 s (8 atoms, 864 k-points, spin-polarised) on 4 vCPUs (Intel Xeon), summing to 86 s.", "PBE relaxation, 7 runs: from 5 s (4 atoms, 9×9×9 k-mesh, 5 steps) to 36 s (8 atoms, 392 k-points, spin-polarised, 10 steps) on 4 vCPUs (Intel Xeon), summing to 2.1 min.", "PBE single point, 2 runs (4 atoms, 9×9×9 k-mesh, spin-polarised, light settings): 13 to 23 s each on 4 vCPUs (Intel Xeon).", "PBE single point with band energies, 2 runs (4 atoms, 16×16×16 k-mesh, spin-polarised): 7 s (bands at 5 k-points) and 9 s (bands at 145 k-points) on 4 vCPUs (Intel Xeon).", "Together these used 18 vCPU-minutes."]}}